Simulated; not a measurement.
{"formula": "Cu4O(PO4)2", "space_group": "P-1", "property": "relaxed structure and formation energy", "method": {"name": "r²SCAN", "program": "dft", "known_error": "On oxides and halides in our tests, it missed measured formation enthalpies by 0.07 eV per atom and volumes by 1% on average. Its competing phases and elements may have used any of our builds. Put on one zero, their energies agreed within 0.13 meV per atom in nine of ten, but about one magnetic run in fifty ended in another state."}, "notes": ["A learned potential took the relaxation's first steps, and DFT finished it. No distortion of lower symmetry was looked for, except any that an order of spins or orbitals brings, so the crystal may be unstable against one.", "The hull is built from a list of measured and predicted phases of these elements, in the same method. Most of those were relaxed by a learned potential and then loosely by DFT, which in a few left the potential's cell as it was.", "In our tests the cohesive energies of 22 transition metals missed by 0.4 eV per atom on average, and a compound carries its elements' errors in proportion.", "A label such as Cu1 counts that element's sites, in the structure's order.", "The formation energy is relative to fcc Cu, black P (measured enthalpies usually start from red P or else from white P, which lies higher) and O₂ molecules.", "Its gap is called direct or indirect in the zone of the magnetic cell, which is twice as large as the crystal's primitive cell and folds its bands.", "r²SCAN can choose the wrong magnetic order, or give one to a crystal that really has none."], "caution": "Some of these results are doubtful; see the notes after them.", "structure": {"cell": {"a": 6.252, "b": 7.567, "c": 8.038, "alpha": 99.77, "beta": 112.16, "gamma": 97.9}, "sites": [["Cu", "2i", 0.0898, 0.3778, 0.2393], ["Cu", "2i", 0.1494, 0.8815, 0.5876], ["Cu", "2i", 0.3434, 0.8253, 0.0635], ["Cu", "2i", 0.3876, 0.6076, 0.7601], ["P", "2i", 0.1281, 0.239, 0.8481], ["P", "2i", 0.5003, 0.284, 0.5777], ["O", "2i", 0.0131, 0.0856, 0.6656], ["O", "2i", 0.0203, 0.7735, 0.0372], ["O", "2i", 0.1488, 0.4296, 0.8065], ["O", "2i", 0.2016, 0.776, 0.7971], ["O", "2i", 0.2476, 0.2925, 0.4628], ["O", "2i", 0.3488, 0.7199, 0.537], ["O", "2i", 0.3715, 0.2078, 0.9704], ["O", "2i", 0.383, 0.5312, 0.2641], ["O", "2i", 0.4914, 0.8756, 0.328]], "relaxed_in": "r²SCAN", "before_relaxation": {"source": "a measured one from the Crystallography Open Database", "space_group": "P-1", "cell": {"a": 6.276, "b": 7.539, "c": 8.015, "alpha": 99.25, "beta": 112.18, "gamma": 98.42}, "sites": [["Cu", "2i", 0.0928, 0.3725, 0.2371], ["Cu", "2i", 0.1518, 0.8818, 0.5864], ["Cu", "2i", 0.3457, 0.8314, 0.0616], ["Cu", "2i", 0.3852, 0.606, 0.7568], ["P", "2i", 0.1292, 0.2363, 0.8502], ["P", "2i", 0.4998, 0.2845, 0.5805], ["O", "2i", 0.0137, 0.0845, 0.667], ["O", "2i", 0.0224, 0.7739, 0.0379], ["O", "2i", 0.1564, 0.4274, 0.8088], ["O", "2i", 0.2011, 0.7735, 0.795], ["O", "2i", 0.2492, 0.2953, 0.4651], ["O", "2i", 0.3511, 0.7194, 0.5342], ["O", "2i", 0.37, 0.2013, 0.9743], ["O", "2i", 0.3834, 0.5323, 0.2612], ["O", "2i", 0.4973, 0.8768, 0.327]]}}, "values": {"formation_energy_eV_per_atom": -1.537, "energy_above_hull_meV_per_atom": 11, "cohesive_energy_eV_per_atom": 4.73, "band_gap_eV": 1.31, "gap_is_direct": false, "least_direct_gap_eV": 1.37, "density_g_per_cm3": 4.51, "volume_Å3_per_atom": 11.28, "magnetic_order": "antiferromagnetic", "kind_of_order_is_decided_in_this_method": true, "net_moment_μB_per_formula_unit": 0.0, "dimensions_of_bonding": 3, "is_polar": false, "nearest_neighbours_Å": {"P–O": 1.52, "Cu–O": 1.9}, "neighbours": {"Cu1 and Cu4": "5 O at 1.90 to 2.20 Å [distorted CuO₅ trigonal bipyramid; more O from 2.84 Å]", "Cu2": "6 O (4 at 1.92 to 1.98 and 2 at 2.48 to 2.49 Å)", "Cu3": "4 O (1 at 1.91, 2 at 1.93 and 1 at 1.94 Å) [CuO₄ square, angles 84 to 97°]", "P1 and P2": "4 O at 1.52 to 1.59 Å", "O1, O2, O3 and O6": "1 P at 1.53 to 1.55 Å and 2 Cu at 1.93 to 2.20 Å", "O4": "4 Cu at 1.90 to 1.93 Å", "O5 and O9": "1 P at 1.52 to 1.53 Å and 2 Cu (1 at 1.91 to 1.96 and 1 at 2.48 to 2.49 Å)", "O7": "1 P at 1.54 Å and 2 Cu at 1.94 and 2.20 Å", "O8": "1 P at 1.59 Å and 2 Cu at 1.94 and 1.95 Å"}, "shortest_distances_of_other_pairs_Å": {"Cu–Cu": 2.83}, "lowest_mixture_of_other_formulas": [{"formula": "Cu3(PO4)2", "space_group": "P-1", "share_of_atoms": 0.867, "formation_energy_eV_per_atom": -1.667, "structure_is_from": "the Materials Project"}, {"formula": "CuO", "space_group": "C2/c", "share_of_atoms": 0.133, "formation_energy_eV_per_atom": -0.771, "structure_is_from": "the Materials Project"}], "energy_above_that_mixture_meV_per_atom": 11}, "measured": ["Measured at an unlisted temperature: a = 6.276 Å, b = 7.539 Å, c = 8.015 Å, α = 99.25°, β = 112.18° and γ = 98.42° (Anderson et al., Journal of Solid State Chemistry 25, 49, 1978; COD 1528306). The relaxed volume is 0.3% larger. In the measured cell, the relaxed fractional coordinates put every atom within 0.07 Å of its measured place.", "Measured: volume 11.21 Å³/atom (diffraction)."], "notes_on_the_results": {"notes": ["Through their 5 O, Cu1 and Cu4 each share edges with 3 Cu, and corners with 1 Cu (Cu–O–Cu 114°) and 4 P. Through its 6 O, Cu2 shares edges with 3 Cu, and corners with 2 Cu (Cu–O–Cu 104 to 145°) and 5 P. Through its 4 O, Cu3 shares edges with 2 Cu, and corners with 2 Cu (Cu–O–Cu 104 to 145°) and 3 P. Through its 4 O, each P shares corners with 8 Cu.", "Another structure of this formula, one from the Materials Project in space group Pnma, lies 2 meV per atom below the crystal, which counts as a tie, and has nearly the same volume.", "Without a U, the gap in r²SCAN of a compound with moments on an open d shell can be several times too narrow."]}, "run_times": {"relaxation_and_ground_state": ["The learned potential PET-MAD, first guess at the structure, which DFT may not use (30 atoms): 21 s on 4 vCPUs (AMD EPYC).", "r²SCAN single point, 64 runs: from 15 s (30 atoms, 60 k-points, light settings) to 1.9 min (60 atoms, 64 k-points, spin-polarised) on 16 vCPUs (AMD EPYC), summing to 33 min.", "r²SCAN relaxation, 4 runs (spin-polarised): from 35 s (30 atoms, 36 k-points, 8 steps) to 79 s (60 atoms, 18 k-points, 8 steps) on 16 vCPUs (AMD EPYC), summing to 4.2 min.", "r²SCAN single point with band energies, 3 runs (60 atoms, 64 k-points, spin-polarised): from 79 s (bands at 30 k-points) to 2.5 min (bands at 91 k-points) on 16 vCPUs (AMD EPYC), summing to 5.8 min.", "Together these used 11 vCPU-hours."]}}